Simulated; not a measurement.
{"formula": "Sr(VO)2(PO4)2", "space_group": "Fdd2", "property": "lattice thermal conductivity", "of": {"temperature_K": 600}, "method": {"name": "the phonons' Boltzmann equation with three-phonon, four-phonon and isotope scattering but none by spins, and wave-like tunnelling between branches, on forces from r²SCAN+U", "program": "The DFT code, phono3py 4.13 and FourPhonon 1.3, with our own scripts for the force constants", "known_error": "In our test of r²SCAN near 300 K on 44 crystals that are bonded in three dimensions, it lay typically 13% above single crystals' measured values and 50% above polycrystals', and one in ten was off by a factor of 2. None of those was a metal or a magnet, or held hydrogen."}, "notes": ["The conductivity is a mean over directions, for the perfect lattice as it is at 0 K, whether or not that survives to this temperature.", "The force constants were fitted to the forces in 70 randomly displaced supercells, with Born charges found by perturbation theory with PBEsol+U, on the crystal as relaxed in that, with a U of 2.4 eV on V.", "The forces are those of the ferromagnetic state that was calculated, at 0 K. Heat that the spins carry is left out, and so is their scattering of phonons. That scattering would lower the lattice's part, above all where the spins are disordered. In our test at 300 K, MnF₂, MnO and MnTe, and NiO and Fe₂O₃ with a U, came out at 0.7 to 1.4 times their measured conductivities, but Cr₂O₃ at 3.4 times.", "The strongest bonds set the cubic forces' share, which says little of a loosely held atom.", "The carriers' medians are weighted by the heat that each mode carries, and that of the free path needn't be the product of the other two. These medians follow whichever modes still carry the heat, so more scattering can raise them.", "Branches are counted from the lowest at each wavevector.", "The phonons' mesh has 180 wavevectors, and a listed mode's share of the heat is that of all its equivalent wavevectors together. The modes nearest Γ also stand for the longer waves that the mesh misses, so their shares, and those of the lowest frequencies, depend on the mesh.", "Tunnelling between branches is in the conductivity, and is left out of the shares of the heat and of the medians.", "The grains' walls are taken to scatter every phonon. The values by axis within one grain have the bulk crystal's tunnelling.", "The heat capacity and the diffusivity too are the vibrations' alone.", "Wavevectors q are in the reciprocal axes of the conventional cell.", "The remaining notes are on the crystal's structure and ground state.", "r²SCAN+U can choose the wrong magnetic order, or give one to a crystal that really has none.", "A U can give moments to a compound with one d electron that really has none, as it does the metal SrVO₃, and VO₂, whose ions really pair."], "caution": "The crystal's structure or ground state is in some doubt; see the notes after the results.", "values": {"conductivity_W_per_m_K": 2.5, "conductivity_by_axis_W_per_m_K": {"a": 2.3, "b": 2.1, "c": 3.0}, "isotopically_pure_conductivity_W_per_m_K": 2.5, "conductivity_in_100_nm_grains_W_per_m_K": 2.2, "conductivity_by_axis_within_one_100_nm_grain_W_per_m_K": {"a": 2.1, "b": 1.8, "c": 2.6}, "frequency_below_which_heat_is_carried_in_100_nm_grains_cm-1": {"50%": 79, "90%": 832}, "percent_of_heat_by_the_lowest_three_branches_in_100_nm_grains": 57, "lattice_thermal_diffusivity_mm2_per_s": 0.8, "isochoric_heat_capacity_MJ_per_m3_K": 3.14, "heat_carriers": {"median_free_path_nm": 12, "median_speed_km_per_s": 3.6, "median_lifetime_ps": 3.6, "percent_of_heat_capacity_that_carries_half_the_heat": 0.49}, "frequency_below_which_heat_is_carried_cm-1": {"50%": 69, "90%": 488}, "percent_of_heat_by_frequency_cm-1": {"0 to 100": 65, "100 to 200": 18, "200 to 300": 4, "300 to 400": 2, "400 to 500": 1, "500 to 600": 1, "600 to 700": 0, "700 to 800": 0, "800 to 900": 4, "over 900": 5}, "percent_of_heat_by_branch": {"1": 26, "2": 21, "3": 17, "4": 2, "5": 1, "6": 2, "7 to 90": 30}, "modes_that_carry_the_most_heat": [{"branch": 3, "at": "q = (0, 0, 1/5)", "equivalent_wavevectors": 2, "frequency_cm-1": 68, "speed_km_per_s": 6.9, "lifetime_ps": 7.1, "percent_of_heat": 4.9}, {"branch": 2, "at": "q = (0, 1/3, 0)", "equivalent_wavevectors": 2, "frequency_cm-1": 28, "speed_km_per_s": 3.8, "lifetime_ps": 29, "percent_of_heat": 4.1}, {"branch": 1, "at": "q = (0, 0, 1/5)", "equivalent_wavevectors": 2, "frequency_cm-1": 37, "speed_km_per_s": 4.0, "lifetime_ps": 16, "percent_of_heat": 3.7}, {"branch": 1, "at": "q = (0, 1/3, 0)", "equivalent_wavevectors": 2, "frequency_cm-1": 28, "speed_km_per_s": 3.6, "lifetime_ps": 26, "percent_of_heat": 3.4}, {"branch": 3, "at": "q = (1/3, 0, 0)", "equivalent_wavevectors": 2, "frequency_cm-1": 55, "speed_km_per_s": 5.6, "lifetime_ps": 6.5, "percent_of_heat": 3.0}, {"branch": 3, "at": "q = (0, 1/3, 0)", "equivalent_wavevectors": 2, "frequency_cm-1": 54, "speed_km_per_s": 7.5, "lifetime_ps": 5.1, "percent_of_heat": 2.8}, {"branch": 1, "at": "q = (1/3, 0, 0)", "equivalent_wavevectors": 2, "frequency_cm-1": 38, "speed_km_per_s": 3.9, "lifetime_ps": 12, "percent_of_heat": 2.8}, {"branch": 1, "at": "q = (1/3, 1/3, 1/5)", "equivalent_wavevectors": 8, "frequency_cm-1": 48, "speed_km_per_s": 3.1, "lifetime_ps": 6.5, "percent_of_heat": 2.6}], "heat_capacity_weighted_anharmonic_linewidth_percent_of_frequency": 3.2, "cubic_forces_at_classical_thermal_displacements_percent_of_harmonic": 19, "four_phonon_percent_of_heat_carrying_phonons_scattering": 14, "tunnelling_percent_of_conductivity": 27}, "structure": {"cell": {"a": 11.894, "b": 15.987, "c": 7.257}, "sites": [["Sr", "8a", 0, 0, 0], ["V", "16b", 0.1108, 0.1185, 0.6052], ["P", "16b", 0.0001, 0.2094, 0.9949], ["O", "16b", 0.002, 0.084, 0.4934], ["O", "16b", 0.0102, 0.151, 0.8274], ["O", "16b", 0.0132, 0.3469, 0.6659], ["O", "16b", 0.103, 0.2324, 0.485], ["O", "16b", 0.1055, 0.2654, 0.0053]], "relaxed_in": "r²SCAN+U (U = 1 eV on V)", "starting_structure": "a measured one from the Crystallography Open Database"}, "ground_state": {"method": "r²SCAN+U", "program": "dft", "energy_above_hull_meV_per_atom": 0, "magnetic_order": "ferromagnetic", "kind_of_order_is_decided_in_this_method": false}, "notes_on_the_results": {"notes": ["The conductivity would be 15% higher without four-phonon scattering, and 2% higher in the relaxation-time approximation.", "Our own correction for the longest sound waves, which phono3py's mesh samples poorly, gives 13% of the conductivity.", "Tunnelling isn't calculated again for the mean values without four-phonon scattering, with one isotope of each element and in grains, but is held at 0.68 W/(m K).", "By the fitted force constants, the lowest optical mode at Γ is 88 cm⁻¹, with 71% of its kinetic energy on Sr and 21% on O; and the lowest mode of the waves that double the cell, at the zone-boundary point q = (0, 1, 0), is 58 cm⁻¹, with 47% of its kinetic energy on Sr, 28% on O and 17% on V.", "A separate calculation of its harmonic spectrum, by frozen waves, found no imaginary mode at its own wavevectors.", "The remaining notes are on the crystal's structure and ground state.", "The magnetic order is undecided, since the lowest states are too close to rank with confidence.", "The gap depends on the order: in r²SCAN+U and on the same k-points, another state, with opposed spins and no net moment, has a gap that is 0.12 eV wider."]}, "run_times": {"this_property": ["Drawing of randomly displaced supercells: 4 s on 4 vCPUs (AMD EPYC).", "r²SCAN+U single point, 74 runs (spin-polarised): from 37 s (90 atoms, 6 k-points) to 4.3 min (150 atoms, 12 k-points) on 16 vCPUs (AMD EPYC), summing to 1.9 h.", "PBEsol+U single point, 2 runs (30 atoms, 32 k-points, spin-polarised): 40 to 41 s each on 4 vCPUs (AMD EPYC).", "PBEsol+U single point (30 atoms, 135 k-points, spin-polarised): 37 s on 16 vCPUs (AMD EPYC).", "PBEsol+U search for the lowest filling of the orbitals (30 atoms, 12 k-points, spin-polarised, light settings): 72 s on 4 vCPUs (AMD EPYC).", "PBEsol+U relaxation (30 atoms, 32 k-points, spin-polarised, 6 steps): 33 s on 16 vCPUs (AMD EPYC).", "PBEsol+U single point with band energies, 3 runs (30 atoms, 135 k-points, spin-polarised): from 51 s (bands at 23 k-points) to 71 s (bands at 65 k-points) on 16 vCPUs (AMD EPYC), summing to 3.0 min.", "PBEsol+U DFPT permittivity and Born charges with their ground state (30 atoms, 48 k-points, 96-point k-mesh for the field's response in a reduced basis, spin-polarised): 11 min on 16 vCPUs (AMD EPYC).", "phono3py and FourPhonon, phonon Boltzmann transport with three-phonon scattering and randomly sampled four-phonon processes, after a fit of force constants to given forces (30 atoms, 180 three-phonon q-points): 7.8 min on 16 vCPUs (Intel Xeon).", "Together these used 36 vCPU-hours."]}}